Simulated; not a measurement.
{"property": "core-level binding energies and their shifts (XPS)", "surface": "bare Cu(111)", "species": "C2H5 (ethyl radical), adsorbed whole. 1 of its C is bonded to 3 Cu of the surface, in a hollow with no atom of the next layer beneath it.", "structure_from": "r²SCAN+rVV10 in our DFT code relaxed it, after a search with a learned potential. It's the lowest structure found in which the adsorbate stays whole, and its reactions, which may lead lower, weren't searched for. In that functional it lies at -1.39 eV from the clean slab and the free adsorbate.", "series": ["Core levels after adsorption of C2H5 on the metals, nitrides and oxides that meet in selective deposition, changing the surface"], "slab": "The slab was cut from the bulk crystal, with 4 atomic layers. The lowest 2 are held at the bulk's places. Here its cell has 64 Cu, 2 C and 5 H in all, on 0.88 nm², which makes 1.14 of the added species per nm².", "definition": "A binding energy is the energy that takes one electron out of that atom's core shell, with the other electrons relaxed and the nuclei held, as in the main line of an X-ray photoelectron spectrum (XPS). It counts from the Fermi level. For a shift from a gas, the clean face's work function is added. A shift is this line less the other, so that a positive one is a higher binding energy. Its initial-state part is the change in the depth of the shell's Kohn–Sham level without a hole, and its final-state part is the rest, which is negative where the hole is better screened. Satellites, multiplets and vibrations are left out.", "method": "Plane-wave PAW DFT in VASP 6.6.1, in r²SCAN, RPBE and PBEsol, all on that one structure, with a cutoff of 450 eV, real-space projectors, Gaussian smearing of 0.15 eV, a shifted 4×4 mesh, and the Coulomb kernel cut off across the vacuum. The PAW files are Cu, C and H. Each energy is the difference of two self-consistent total energies, with and without the hole (ΔSCF). The hole is spherical and has no spin, and the rest of the core is frozen. The runs have no spin. The electron goes to the Fermi level. Our own classical correction, for a charge and its mirror image with the calculated dipole, takes out the repulsion of the hole's periodic images. Charges are Bader's, from critic2, and count the hole's own. They're only a rough guide to a shift, since a hole makes its atom's basin swell, and the border between two atoms of one element moves easily. So a species' gain of Bader electrons overstates what the hole draws from the slab, most of all where its atom is bonded to the surface. A bond here is a distance within about 0.4 Å of the sum of two covalent radii.", "scale": "The calculation gives only differences, so each functional is made to match one measured line of each element, which no shift depends on: C 1s at 290.84 eV in CH4 gas (as given by Wang and Chong, 2025); Cu 2p3/2 at 932.7 eV from the Fermi level in copper (as given by the X-Ray Data Booklet).", "known_errors": "Our lab check was on faces of metals, clean and with atoms or small molecules. r²SCAN missed 19 measured shifts of the substrate's own top atoms by 0.07 eV on average, or 20% of their mean size (RPBE by 0.06 eV and PBEsol by 0.06 eV), and by 0.1 at most, and had the right sign in 15 of the 15 of 0.2 eV or more. It missed 34 binding energies by 0.20 eV on average, or 0.05% (RPBE by 0.26 eV and PBEsol by 0.27 eV), and by 0.7 at most. In a change of those from one species or surface to another it missed by 0.29 eV, or 23% of the changes' mean size. That met our own marks. On the molecules by which we chose the PAW files, r²SCAN's shifts differed on average from those of all-electron PySCF, whose whole core relaxes, by 0.05 eV for C (1%; 10 molecules; 0.03 eV in the final-state part alone) and 0.09 eV for Cu (16%; 3 molecules; 0.10 eV in the final-state part alone). In tests on Al, Cu or Ru, a line moved by 0.02 eV on average and 0.07 at most with the holes twice as far apart, at the same coverage (6 holes, in PBEsol); by 0.01 eV on average and 0.02 at most with a finer k-mesh (6 holes, in PBEsol); by 0.04 eV on average and 0.14 at most with a cutoff of 600 eV and exact projectors (6 holes, in r²SCAN). At the top of a tall species the holes' distance moved one by 0.11 eV. No thicker slab of a metal was tested. No shift of a surface species from a free molecule was checked against measurements, and such a one also has the error of the face's vacuum level. The lines are for this coverage, and include the field of the species in the other cells. In three PBEsol tests outside metals, a quarter of the coverage moved a line by 0.14 to 0.37 eV, or 14 to 27% of the species' change to the vacuum level. A line also depends on its structure: bonds 0.02 Å shorter moved one molecule's Hf 4f by 0.22 eV.", "substrate": {"about": "Its own lines are of a hole in a supercell of 64 atoms of the bulk crystal, at the slab's calculated lattice. The scales' crystals have lattices of their own, so even a pure metal's line can differ a little from the one that sets its scale.", "binding_energy_eV": {"Cu 2p3/2": {"r²SCAN": 932.8, "RPBE": 932.81, "PBEsol": 932.81}}, "clean_face's_work_function_eV": {"r²SCAN": 4.85, "RPBE": 4.61, "PBEsol": 4.92}, "work_function_with_the_species_in_r²SCAN_eV": 4.36}, "lines": [{"line": "C 1s", "atom": "C1", "which_is": "C in C2H5, bonded to 2 H and C, and to 3 Cu of the surface", "atoms_like_it_with_itself": 1, "bond_lengths_ang": {"H": [1.11, 1.11], "C": [1.54], "surface Cu": [2.19, 2.26, 2.29]}, "height_over_the_clean_face's_outermost_heavy_atom_ang": 1.8, "binding_energy_eV": {"r²SCAN": 283.67, "RPBE": 283.78, "PBEsol": 283.85}, "shifts": [{"from": "free CH4's C bonded to 4 H", "eV": {"r²SCAN": -2.32, "RPBE": -2.46, "PBEsol": -2.07}, "initial-state_part_in_r²SCAN_eV": 2.03, "final-state_part_in_r²SCAN_eV": -4.35}], "in_r²SCAN": {"bader_charge_without_and_with_the_hole_e": [-0.35, -1.13], "species'_gain_of_bader_electrons_with_the_hole": 0.64, "correction_for_the_hole's_images_already_included_eV": -0.02}}, {"line": "C 1s", "atom": "C2", "which_is": "C in C2H5, bonded to 3 H and C", "atoms_like_it_with_itself": 1, "bond_lengths_ang": {"H": [1.09, 1.09, 1.1], "C": [1.54]}, "height_over_the_clean_face's_outermost_heavy_atom_ang": 2.7, "binding_energy_eV": {"r²SCAN": 284.38, "RPBE": 284.43, "PBEsol": 284.36}, "shifts": [{"from": "free CH4's C bonded to 4 H", "eV": {"r²SCAN": -1.61, "RPBE": -1.8, "PBEsol": -1.56}, "initial-state_part_in_r²SCAN_eV": 1.37, "final-state_part_in_r²SCAN_eV": -2.98}], "in_r²SCAN": {"bader_charge_without_and_with_the_hole_e": [0.01, -1.1], "species'_gain_of_bader_electrons_with_the_hole": 0.44, "correction_for_the_hole's_images_already_included_eV": -0.09}}, {"line": "Cu 2p3/2", "atom": "Cu3", "which_is": "surface Cu bonded to 9 Cu, and to C of the species", "atoms_like_it_with_itself": 3, "bond_lengths_ang": {"Cu": "2.47 to 2.56", "species C": [2.26]}, "height_over_the_clean_face's_outermost_heavy_atom_ang": 0.0, "binding_energy_eV": {"r²SCAN": 932.62, "RPBE": 932.63, "PBEsol": 932.64}, "shifts": [{"from": "the substrate's own line", "eV": {"r²SCAN": -0.18, "RPBE": -0.18, "PBEsol": -0.17}, "initial-state_part_in_r²SCAN_eV": -0.19, "final-state_part_in_r²SCAN_eV": 0.01}], "in_r²SCAN": {"bader_charge_without_and_with_the_hole_e": [0.12, 0.61], "range_of_the_like_atoms'_initial-state_shifts_from_this_one_eV": [-0.01, 0.05], "correction_for_the_hole's_images_already_included_eV": 0.0}}], "agreement_of_the_functionals": {"shifts_whose_sign_they_agree_on": 3, "shifts_whose_sign_they_disagree_on": 0, "their_mean_span": "0.21 eV, or 15% of the shifts' mean size"}, "clean_face's_top_atoms'_binding_energies_in_r²SCAN_eV": ["Cu bonded to 9 Cu, 0.0 Å deep: 932.48", "Cu bonded to 12 Cu, 2.0 Å deep: 932.77"], "structure": {"about": "In Å, with z along the outward normal. The atoms with lines are numbered, and the rest of the species and the slab's nearest atoms follow.", "cell_ang": [[10.07, 0.0, 0.0], [-5.035, 8.721, 0.0], [0.0, 0.0, 20.0]], "atoms": ["C1 0.00 0.00 0.00", "C2 1.05 0.59 0.95", "Cu3 -0.03 -1.45 -1.73", "H 0.74 0.45 1.99", "H 1.18 1.67 0.80", "H 2.03 0.12 0.83", "H -0.98 0.44 0.26", "H -0.13 -1.07 0.26", "Cu -1.31 0.74 -1.73", "Cu 1.17 0.71 -1.71", "Cu -0.04 -2.89 -3.79", "Cu 1.21 -3.64 -1.80", "Cu -1.31 -3.64 -1.80", "Cu 2.50 -1.47 -1.82", "Cu -1.29 -0.73 -3.81", "Cu 1.22 -0.74 -3.82", "Cu -2.59 -1.47 -1.82", "Cu -2.57 -5.81 -1.80", "Cu -0.05 2.94 -1.82", "Cu 3.73 0.72 -1.80", "Cu 6.24 0.73 -1.80", "Cu -0.04 1.44 -3.82", "Cu 2.47 -2.92 -3.83", "Cu -2.56 -2.92 -3.83", "Cu 2.46 -5.81 -1.79"]}, "run_times": ["the ground state of a slab in VASP, in PBEsol and then RPBE and then r²SCAN (71 atoms): 1,927 s on 16 vCPUs (Intel Xeon).", "a core hole of a slab in VASP, in PBEsol and then RPBE and then r²SCAN, 3 runs (71 atoms): 1,504 to 2,180 s each on 16 vCPUs (AMD EPYC, Intel Xeon)."]}